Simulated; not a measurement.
{"property": "migration barrier, by several methods", "host": "HfSiO4", "host_structure": "zircon-type", "defect": "interstitial Al", "charge": 3, "unpaired_electrons": 0, "definition": "The highest point of the lowest path that was found on which the guest can travel without end in at least one direction, counted from the defect's lowest form (a form is a relaxed local minimum), at a fixed charge and spin. As for diffusion in equilibrium, the path needn't pass through that form, though a guest that starts there has to get out of it first. The guest may take a host atom's site while that atom stays beside it (within 3.3 Å for the lowest form, unless the path has a lower one, and about 4.7 Å on the way, or 0.3 Å more in the larger cell). It leaves out the energy to form the defect, and any trapping at others. That path is r²SCAN's, for travel along [0 0 1]. A rough first look in r²SCAN tried the charges +3 and +1. This one was taken as the lowest of those over part of the gap. It needn't be the stable one at a given Fermi level.", "in_every_method": "The structures are r²SCAN's, in fixed supercells on the host's r²SCAN lattice, and the other methods' values are at those. A method shares the doubts of those that it builds on. There is no zero-point, thermal or spin–orbit term, and the two functionals have no added dispersion term. The values are for supercells with no spin polarisation, and a state with opposite moments on two parts of the defect can be lower. A charged cell has a uniform background, and no correction, which would nearly cancel in a barrier.", "check_against_measurements": "The only measured barriers of interstitials in oxides were of H, Li and He in TiO₂, SnO₂ and In₂O₃. The methods agreed far better with each other than with those. The search can miss a lower form or path, which no later method would mend, and a measured barrier can include trapping or be along a harder direction.", "methods": [{"method": "r²SCAN", "program": "dft", "how": "Plane-wave PAW DFT, on the host's r²SCAN lattice, with the supercell fixed and all atoms free. Forms were relaxed from many starts and joined by climbing-image elastic bands, in r²SCAN at 420 eV, in 96 sites with one mean-value k-point. The search then went on from its low forms and hops in 324 sites with the Γ point. In all it took 74 relaxations and 43 bands in r²SCAN. r²SCAN's barrier is from single points on the deciding structures, at 520 eV with one mean-value k-point. Those runs were made earlier, and aren't among the times below.", "known_error": "It missed 5 measured barriers in oxides by 0.42 eV on average (at worst 1.16 too low).", "barrier_eV": 0.55}, {"method": "HSE06", "program": "dft", "how": "r²SCAN's value, plus the change from r²SCAN to HSE06 in self-consistent single points, in 96 sites at 520 eV with one mean-value k-point.", "known_error": "It missed 5 measured barriers in oxides by 0.44 eV on average (at worst 1.17 too low).", "barrier_eV": 0.56}, {"method": "RPA+ on r²SCAN's orbitals", "program": "dft", "how": "r²SCAN's value, plus the change from r²SCAN to exact exchange with random-phase correlation and a local short-range correction, evaluated once on r²SCAN's orbitals. That is for the whole cell of 96 sites at 500 eV, without the cores' correlation, at the one k-point (½, ½, 0).", "known_error": "It missed 5 measured barriers in oxides by 0.47 eV on average (at worst 1.16 too low). Another k-point moved its change by up to 0.24 eV in a test with a small gap, and by 0.03 or less in four others.", "barrier_eV": 0.57, "each_run_with_its_scf": ["29.1 minutes on 32 vCPUs, with 26 GiB", "30.3 minutes on 32 vCPUs, with 26 GiB"]}, {"method": "RPA+ on HSE06's orbitals", "program": "dft", "how": "HSE06's value, plus the change from HSE06 to exact exchange with random-phase correlation and a local short-range correction, evaluated once on HSE06's orbitals. That is for the whole cell of 96 sites at 500 eV, without the cores' correlation, at the one k-point (½, ½, 0).", "known_error": "It missed 5 measured barriers in oxides by 0.47 eV on average (at worst 1.16 too low). Other k-points moved its change by up to 0.05 eV in five hops in Si and Ge.", "barrier_eV": 0.57, "each_run_with_its_scf": ["40.9 minutes on 32 vCPUs, with 40 GiB", "39.1 minutes on 32 vCPUs, with 40 GiB"]}, {"method": "CCSD(T) embedded in RPA+", "program": "dft", "how": "The value in RPA+ on HSE06's orbitals, plus the change when coupled cluster with singles, doubles and perturbative triples replaces it for 56 electrons on and around 1 Al, 7 O and 2 Si, in the same cell and at the same k-point. It keeps about 8 to 11 virtual natural orbitals for each occupied one, with an MP2 correction for more. The rest of the crystal stays in RPA+.", "known_error": "It missed 5 measured barriers in oxides by 0.46 eV on average (at worst 1.13 too low). A larger region or more virtual orbitals moved it by up to 0.03 eV in five simple closed-shell hops.", "barrier_eV": 0.57, "each_run_with_its_scf_and_rpa": ["81.5 minutes on 32 vCPUs, with 40 GiB", "87.2 minutes on 32 vCPUs, with 40 GiB"]}], "warnings_in_those_runs": {"correlation_precision": "With these settings, the correlated method runs partly below double precision."}, "structures": {"about": "r²SCAN's places in the smaller cell, in Å, of the atoms near the change, at the minimum and then at the saddle, where like atoms are paired by nearness. The saddle needn't lie beside the minimum, so the arrows needn't show a single hop, and an atom's periodic image may be nearer to the guest than the place that is shown. A star marks CCSD(T)'s region.", "unit_cell_ang": [[6.582, 0.0, 0.0], [0.0, 6.582, 0.0], [0.0, 0.0, 5.971]], "supercell_ang": [[-6.582, 6.582, 5.971], [6.582, -6.582, 5.971], [6.582, 6.582, -5.971]], "atoms": ["Al* 0.00 0.00 0.00 → 0.07 -0.08 -0.75", "O* 1.51 -0.38 -1.12 → 1.72 -0.40 -1.22", "O* -0.25 1.77 -0.31 → -0.25 1.56 -0.27", "O* -1.28 -0.33 -1.42 → -1.41 -0.42 -1.68", "O* -0.25 -1.77 0.30 → -0.27 -1.56 0.19", "O* 1.51 0.38 1.12 → 1.72 0.42 1.08", "O* -1.28 0.33 1.42 → -1.52 0.41 1.78", "Si* -1.57 -1.79 -0.75 → -1.65 -1.80 -0.75", "Si* -1.57 1.79 0.75 → -1.56 1.68 0.79", "O* 0.59 1.71 -2.64 → 0.57 1.57 -2.57", "Hf 1.95 1.84 -0.84 → 2.02 1.86 -0.75", "Hf 1.95 -1.84 0.84 → 1.93 -1.74 0.83", "Si 1.74 -1.62 -2.22 → 1.83 -1.71 -2.28", "Hf -1.52 1.72 -2.27 → -1.59 1.78 -2.33", "O 0.54 -1.67 -3.31 → 0.56 -1.68 -3.27", "O 0.60 -1.71 2.64 → 0.59 -1.65 2.62", "Hf -1.52 -1.72 2.27 → -1.53 -1.65 2.31", "Si 1.74 1.62 2.22 → 1.78 1.61 2.22", "O -2.72 -1.80 0.36 → -2.74 -1.73 0.39", "O -2.72 1.80 -0.36 → -2.68 1.71 -0.37"]}, "run_times": ["r²SCAN single point, in the DFT code, 2 runs (97 atoms): 11 to 13 s each on 16 vCPUs (AMD EPYC).", "HSE06 single point, in the DFT code, 2 runs (97 atoms): 47 to 57 s each on 16 vCPUs (AMD EPYC).", "RPA+ single point on r²SCAN's orbitals, in the DFT code, 2 runs (97 atoms): 1,750 to 1,819 s each on 32 vCPUs (AMD EPYC).", "RPA+ single point on HSE06's orbitals, in the DFT code, 2 runs (97 atoms): 2,347 to 2,454 s each on 32 vCPUs (AMD EPYC).", "CCSD(T) within RPA+ single point on HSE06's orbitals, in the DFT code, 2 runs (97 atoms): 4,891 to 5,237 s each on 32 vCPUs (AMD EPYC)."]}